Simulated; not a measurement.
{"formula": "RhSb3", "space_group": "Im-3", "property": "relaxed structure and ground state", "method": {"name": "LAK", "program": "VASP 6.6.1", "in_general": "The crystal is relaxed with density functional theory in VASP, a plane-wave PAW code, using LAK, a meta-GGA functional, with spin. DFT starts from a learned potential's guess (PET-MAD or PET-OMat) where that lies near the starting structure, and from the starting structure too where the guess goes far. A few collinear magnetic orders are tried wherever a moment survives, and the relaxation keeps the starting symmetry unless such an order lowers it. All this is at 0 K, for perfectly ordered crystals, without zero-point energy, spin–orbit coupling, a Hubbard U or long-range dispersion forces. VASP gives the energies, forces and stresses, and our own optimiser moves the atoms and the cell, with the stress corrected for the finite cutoff."}, "structure": {"cell": {"a": 9.498}, "sites": [["Rh", "8c", 0.25, 0.25, 0.25], ["Sb", "24g", 0, 0.1537, 0.3403]], "relaxed_in": "LAK", "starting_structure": "a measured one from the Crystallography Open Database", "before_relaxation": {"space_group": "Im-3", "cell": {"a": 9.232}, "sites": [["Rh", "8c", 0.25, 0.25, 0.25], ["Sb", "24g", 0, 0.1517, 0.342]]}}, "values": {"volume_Å3_per_atom": 26.78, "density_g_per_cm3": 7.26, "formation_energy_eV_per_atom": -0.404, "band_gap_eV": 0.0, "magnetic_order": "none"}, "measured": ["Measured at an unlisted temperature: a = 9.232 Å (Acta Chemica Scandinavica A 28, 99, 1974; COD 9015265). The relaxed volume is 8.9% larger. In the measured cell, the relaxed fractional coordinates put every atom within 0.03 Å of its measured place."], "notes_on_the_results": {"notes": ["Relaxed RhSb₃: space group Im-3, 16 atoms in the primitive cell, 26.78 Å³ per atom, 7.26 g/cm³", "Neighbours: Rh has 6 Sb at 2.69 Å [octahedron, angles 85 to 95°]. Sb has 2 Rh at 2.69 Å and 2 Sb at 2.92 and 3.03 Å.", "Formation energy: −0.404 eV per atom, from fcc Rh (space group Fm-3m) and rhombohedral Sb (space group R-3m).", "Magnetism: no moments survive from a start with parallel spins.", "Band gap (LAK): none, or under 0.05 eV, as the valence and conduction bands touch or nearly do. They are at most 0.01 eV apart, and the search goes no further. The density of states at the Fermi level, averaged over about 0.1 eV, is under 0.02 per eV per atom."]}, "run_times": {"this_calculation": ["VASP, LAK single point (16 atoms, 3×3×3 k-mesh, spin-polarised, light settings): 7.8 min on 4 vCPUs (AMD EPYC).", "VASP, LAK single point (16 atoms, 5×5×5 k-mesh): 8.2 min on 16 vCPUs (AMD EPYC).", "The learned potential PET-OMat, finite-difference Hessian to precondition DFT's relaxation (16 atoms): 13 s on 4 vCPUs (AMD EPYC).", "VASP, LAK relaxation (16 atoms, 4×4×4 k-mesh, 4 steps): 12 min on 16 vCPUs (AMD EPYC).", "VASP, LAK single point with band energies (16 atoms, 5×5×5 k-mesh, bands at 75 k-points): 22 min on 16 vCPUs (Intel Xeon).", "Together these used 12 vCPU-hours."]}}